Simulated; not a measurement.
{"formula": "Sc12Ni5Al", "space_group": "Immm", "property": "electric field gradients and quadrupole couplings", "method": {"name": "r²SCAN", "program": "our DFT code", "known_error": "In our tests on 74 crystals, 83 quadrupole couplings of various elements lay typically 10% from the measured ones, and within 25% four times in five, though small ones can be far off."}, "notes": ["The gradients are for atoms at rest. Vzz is the tensor's principal value of largest size. A coupling is the size of eQVzz/h, for the isotope's tabulated quadrupole moment Q (Stone, IAEA, INDC(NDS)-0833, 2021). A site's number counts its element's sites in the structure's order."], "caution": "Some of these results are doubtful; see the notes after them.", "structure": {"cell": {"a": 8.687, "b": 8.768, "c": 9.187}, "sites": [["Sc", "8l", 0, 0.1942, 0.2233], ["Sc", "8m", 0.299, 0, 0.325], ["Sc", "8n", 0.2862, 0.1836, 0], ["Ni", "2a", 0, 0, 0], ["Ni", "4g", 0, 0.3547, 0], ["Ni", "4j", 0.5, 0, 0.1275], ["Al", "2c", 0.5, 0.5, 0]], "relaxed_in": "r²SCAN", "starting_structure": "a calculated one from the Alexandria database"}, "values": {"sites": {"Sc1": {"Vzz_1e21_V_per_m2": 2.22, "asymmetry": 0.3, "isotope": "45Sc", "quadrupole_coupling_size_MHz": 11.8, "highest_NQR_line_MHz": 2.51}, "Sc2": {"Vzz_1e21_V_per_m2": 0.43, "asymmetry": 0.8, "isotope": "45Sc", "quadrupole_coupling_size_MHz": 2.27, "highest_NQR_line_MHz": 0.453}, "Sc3": {"Vzz_1e21_V_per_m2": -3.16, "asymmetry": 0.18, "isotope": "45Sc", "quadrupole_coupling_size_MHz": 16.8, "highest_NQR_line_MHz": 3.59}, "Ni1": {"Vzz_1e21_V_per_m2": -3.41, "asymmetry": 0.79, "isotope": "61Ni", "quadrupole_coupling_size_MHz": 13.3, "highest_NQR_line_MHz": 7.33}, "Ni2": {"Vzz_1e21_V_per_m2": 8.98, "asymmetry": 0.65, "isotope": "61Ni", "quadrupole_coupling_size_MHz": 35.2, "highest_NQR_line_MHz": 18.8}, "Ni3": {"Vzz_1e21_V_per_m2": -5.87, "asymmetry": 0.85, "isotope": "61Ni", "quadrupole_coupling_size_MHz": 23.0, "highest_NQR_line_MHz": 12.8}, "Al": {"Vzz_1e21_V_per_m2": 1.04, "asymmetry": 0.41, "Vzz_axis": "along b", "isotope": "27Al", "quadrupole_coupling_size_MHz": 3.7, "highest_NQR_line_MHz": 1.08}}}, "ground_state": {"method": "r²SCAN", "program": "our DFT code", "energy_above_hull_meV_per_atom": 4, "magnetic_order": "none"}, "notes_on_the_results": {"notes": ["By Löwdin's projections, Al's p orbital along the axis of Vzz holds 1.04 electrons, and the two across it 1.05 each on average. These counts move charge from anions to cations, so they compare only between sites with like neighbours, and to about 0.03 electron. In our tests an imbalance of under 0.2 electron followed the gradient poorly.", "The gradient at Ni1, Ni2 and Ni3 is less sure than the known error says. In our repeats of gradients over 0.3 × 10²¹ V/m² that passed our other checks, our DFT code's and VASP's sizes differed by over a quarter at 17 of 48 sites of Ni and 12 of 44 of Ir, against 4% of all others.", "At Sc1, Sc2, Sc3, Ni1, Ni2 and Ni3, a coarser mesh of k-points may change the gradient by up to a quarter, or by 0.04 × 10²¹ V/m² where it is small.", "Where the asymmetry is near 1, Vzz's sign and axis say little."]}, "run_times": {"this_property": ["Our DFT code, r²SCAN single point with electric field gradients, 2 runs (18 atoms): 22 s (256 k-points) and 39 s (576 k-points) on 16 vCPUs (AMD EPYC).", "Our DFT code, r²SCAN single point (18 atoms, 256 k-points): 34 s on 16 vCPUs (AMD EPYC).", "Together these used 25 vCPU-minutes."]}}